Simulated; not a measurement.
{"formula": "CaAg2Ge", "space_group": "Cm", "property": "orbital make-up of the electronic states", "method": {"name": "r²SCAN, with Löwdin's projections of the states", "program": "our DFT code", "known_error": "In our tests on 61 crystals, our DFT code and VASP agreed within 0.05 eV on a centre and 1 point on a share nine times in ten, but another choice of orbitals often changes a share by 10 to 60% of itself, and typically moves a centre by 0.1 eV, or by 0.3 for an early metal's d and 0.7 for a metal's p."}, "notes": ["Our DFT code projects the states on free atoms' orbitals, made orthogonal by Löwdin's method, and our own script averages over energy, so counts and shares are approximate.", "A shell's centre is the mean energy of the middle 80% of its filled states, over all its element's atoms, and its marks are the means around their 10% and 90% points. Its count includes its share of the bonds, so a formally empty shell has one too.", "Energies are from the Fermi level, and states are counted down to −12 eV, or −17 for Ge 4s and Ge 4p. A shell may have gaps between its marks, so its centre is a mean and needn't be a level. Weight in a distant band can pull a mark far out, and the centre too.", "Densities of states are of both spins, and are converged to about 5%, except beside narrow peaks and in dips. Those at the Fermi level are averaged over about 0.1 eV, so beside a steep edge they take in its tail.", "The rest of the states lies in shells that aren't named, such as most elements' outer s, or in no orbital, as between the atoms. Most metals' empty p shells aren't projected on, so their neighbours' counts and shares take in part of that weight.", "The empty d shell of Ca is projected on for the shares, and not for the counts.", "The d shell of Ca is wide enough to take in part of the neighbours' states, so its weight at the Fermi level can be too high."], "values": {"filled_shells": {"Ag 4d": {"electrons_per_atom": 9.8, "centre_eV": -5.03, "lower_mark_eV": -5.9, "upper_mark_eV": -3.9}, "Ge 4s": {"electrons_per_atom": 1.6, "centre_eV": -8.52, "lower_mark_eV": -10.4, "upper_mark_eV": -2.8}, "Ge 4p": {"electrons_per_atom": 3.5, "centre_eV": -2.79, "lower_mark_eV": -6.1, "upper_mark_eV": -0.6}}, "states_at_the_fermi_level_per_eV_per_atom": 0.34, "mean_states_per_eV_per_atom_in_ranges_from_the_fermi_level": {"−1.5 to 0 eV": 0.36, "−0.3 to 0 eV": 0.37, "0 to 0.3 eV": 0.3, "0 to 1.5 eV": 0.32}, "shares_at_the_fermi_level_percent": {"Ge 4p": 32, "Ca 3d": 26, "Ag 4d": 6, "Ge 4s": 2, "the rest": 34}, "states_at_the_fermi_level_per_eV_per_atom_of_its_element": {"Ca 3d": 0.35, "Ag 4d": 0.041, "Ge 4s": 0.034, "Ge 4p": 0.43}}, "structure": {"cell": {"a": 10.362, "b": 4.486, "c": 7.177, "beta": 92.03}, "sites": [["Ca", "2a", 0, 0, 0], ["Ca", "2a", 0.1591, 0, 0.5217], ["Ag", "2a", 0.2863, 0, 0.983], ["Ag", "2a", 0.443, 0, 0.2997], ["Ag", "2a", 0.4675, 0, 0.6838], ["Ag", "2a", 0.7233, 0, 0.2219], ["Ge", "2a", 0.6996, 0, 0.8333], ["Ge", "2a", 0.8611, 0, 0.556]], "relaxed_in": "r²SCAN", "starting_structure": "a calculated one from the Alexandria database"}, "ground_state": {"method": "r²SCAN", "program": "our DFT code", "energy_above_hull_meV_per_atom": 94, "magnetic_order": "none"}, "notes_on_the_results": {"notes": ["Within 1.5 eV of the Fermi level the density of states, per eV and atom and averaged over about 0.1 eV, is highest (0.42) at the upper end of that range. Within 1.5 eV of the Fermi level it is lowest (0.27) at +1.30 eV."]}, "run_times": {"this_property": ["Our DFT code, r²SCAN single point with density of states, 2 runs (8 atoms, 405 k-points, 2,304-point k-mesh for the density of states): 45 to 77 s each on 16 vCPUs.", "Of these, the runs added for the analysis of the shells (methods run: r²SCAN) used 12 vCPU-minutes.", "Of these, the runs added for the analysis of the Fermi level (methods run: r²SCAN) used 21 vCPU-minutes.", "A calculation may also rest on runs that weren't added for it."]}}